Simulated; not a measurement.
{"formula": "LaRuGa6", "space_group": "P4/mmm", "property": "Mössbauer parameters", "of": {"nucleus": "99Ru"}, "method": {"name": "r²SCAN", "program": "dft", "known_error": "In our tests its isomer shifts missed 11 measured ones by 0.06 mm/s on average, of a range of 1.9."}, "notes": ["The parameters are for atoms at rest. Velocities are for the γ ray of 89.4 keV. The coupling is eQVzz, for the excited level's tabulated quadrupole moment Q of +231 mb (Stone, IAEA, INDC(NDS)-0833, 2021).", "The isomer shift is against Ru metal, from the density at the nucleus by a straight line that is fitted to the measured shifts of 11 sites. Four of those are complex ions, which we calculated in salts of our own choice. We haven't compared this nucleus's calculated couplings with measured ones."], "structure": {"cell": {"a": 4.291, "c": 8.18}, "sites": [["La", "1a", 0, 0, 0], ["Ru", "1b", 0, 0, 0.5], ["Ga", "2h", 0.5, 0.5, 0.1478], ["Ga", "4i", 0, 0.5, 0.3348]], "relaxed_in": "r²SCAN", "starting_structure": "a calculated one from the Open Quantum Materials Database"}, "values": {"sites": {"Ru": {"isomer_shift_mm_per_s": -0.35, "quadrupole_coupling_mm_per_s": 0.16, "Vzz_1e21_V_per_m2": 2.03, "asymmetry": 0, "Vzz_axis": "along c"}}}, "ground_state": {"method": "r²SCAN", "program": "dft", "energy_above_hull_meV_per_atom": 75, "magnetic_order": "none"}, "notes_on_the_results": {"notes": ["By Löwdin's projections, Ru's d orbitals hold 7.67 electrons, and dxy + dx²−y² − (dxz + dyz)/2 − dz² is +0.09, with z along the axis of Vzz. These counts move charge from anions to cations, so they compare only between sites with like neighbours, and to about 0.03 electron. A positive imbalance makes Vzz more positive, but uneven p orbitals, which aren't counted, often outweigh it."]}, "run_times": {"this_property": ["r²SCAN single point with electric field gradients (8 atoms, 2,700 k-points): 19 s on 16 vCPUs (Intel Xeon).", "r²SCAN single point with electric field gradients (8 atoms, 1,210 k-points): 37 s on 4 vCPUs (Intel Xeon).", "r²SCAN single point (8 atoms, 576 k-points): 36 s on 4 vCPUs (Intel Xeon).", "Together these used 9.9 vCPU-minutes."]}}